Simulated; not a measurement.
{"formula": "Na3AgO2", "space_group": "Ibam", "property": "point defect", "of": {"defect": "Mg on Na's site", "site": ["Na", "4a", 0, 0, 0.25]}, "method": {"name": "DD-RSH-CAM supercell at one k-point, with the atoms held where r²SCAN left them after a search in PBEsol, and corrected for its size", "program": "VASP 6.6.1, with our DFT code for the band gap and the permittivities, and pydefect 0.10.1 for the correction", "known_error": "Seventeen donors' levels were 0.19 eV from measured ones on average, but the six deeper than 0.1 eV were 0.4 off and the worst 1.7."}, "notes": ["Charges from +1 to −1 were calculated, in a supercell of 60 atoms whose images lie 10.2 Å apart. There, at one mean-value k-point, away from Γ, VASP relaxed eleven defect structures with PBEsol, and then, with r²SCAN, the best at each charge that the defect held. A relaxation stops, often at its first step in the second functional, once it is predicted to gain under 4 meV more in the first or 8 meV in the second, and that gain is counted. One that runs out of steps may have up to 50 meV left. The size correction (after Kumagai and Oba) uses a static permittivity of 6.8 to 7.1 by axis. Of two sites it is on the one that is lowest at a charge of +1, by 0.00 eV in PBEsol. Its other charges were started only there, and on another site its levels may differ.", "Only the nearest neighbours are listed, so longer bonds may be left out.", "The remaining notes are on the crystal's structure and ground state.", "r²SCAN puts Cu's and Ag's filled d levels too high, so such a compound's gap is typically 0.8 to 1.5 eV too narrow, and can close."], "caution": "Some of these results are doubtful; see the notes after them.", "values": {"host_band_gap_eV": 3.58, "stable_charges": [1, 0], "transition_levels": [{"charges": "+1/0", "above_valence_band_eV": 3.38, "below_conduction_band_eV": 0.2, "kind": "shallow donor"}]}, "structure": {"cell": {"a": 5.432, "b": 10.843, "c": 5.882}, "sites": [["Na", "4a", 0, 0, 0.25], ["Na", "8g", 0, 0.2604, 0.25], ["Ag", "4d", 0.5, 0, 0], ["O", "8j", 0.2258, 0.1353, 0]], "relaxed_in": "r²SCAN", "starting_structure": "a measured one from the Crystallography Open Database"}, "ground_state": {"method": "r²SCAN", "program": "our DFT code", "energy_above_hull_meV_per_atom": 0, "magnetic_order": "none"}, "notes_on_the_results": {"notes": ["VASP then ran DD-RSH-CAM on two of the defect's structures and on the perfect cell, with the atoms held. Those are the states that were stable in r²SCAN or might become so, and the hybrid hasn't tested any other charge. The valence-band top is the perfect cell's highest level, moved by r²SCAN's step from its k-point to the true top, and the gap of 3.6 eV is DD-RSH-CAM's by our DFT code. DD-RSH-CAM's share of exact exchange falls from 100% at short range to 27% at long range, which is the inverse of the crystal's electronic permittivity, and is half way between at 0.4 Å.", "As the Fermi level rises through the gap, the defect's charge goes from +1 to 0. (+1/0) is shallow: no deeper state of its electron was found, and a hydrogen-like model with a calculated band mass of 0.7 free-electron masses binds it by roughly 0.2 eV. No negative state was found to be stable in the gap.", "Counting from the valence-band top, the study from r²SCAN's energies, in HSE06's gap of 2.3 eV, has (+1/0) shallow, about 0.2 eV from the conduction-band bottom by a hydrogen-like model.", "At a charge of +1, it has 4 O at 2.06 Å and 4 Na at 2.88 to 3.00 Å, where Na had 4 O at 2.41 Å and 4 Na at 2.82 to 2.94 Å.", "In DD-RSH-CAM some of the charge is in a band at a charge of 0, so that state is left out.", "At a charge of −1 the extra electrons spread widely from each of the search's usual starting structures that settled in PBEsol, whose conduction band lies too low. So four distorted starting structures were relaxed again at a k-point where that band lies 0.60 eV higher. None gave a settled structure with those electrons localised in the gap. A DX centre isn't ruled out.", "These further numbers aren't settled. A state at a charge of 0 isn't counted, since some of the charge is in a band. If it is counted, then by DD-RSH-CAM's own states, at +1 and 0, (+1/0) lies 0.39 eV below the conduction-band bottom. The energy of so spread an electron depends on the cell. At its one k-point, the perfect crystal's lowest empty level lies 0.49 eV above the conduction-band bottom, and the electron gains up to 0.50 eV by exchange with itself.", "A shallow level's depth isn't the hybrid's own, since the model takes its mass and permittivity from the study in r²SCAN. In our tests on nine oxides of Zn, Cd or main-group metals, DD-RSH-CAM's gap was always wider than the measured one, by 0.7 eV on average. So this gap may be too wide, and levels may lie nearer one edge or both than is given.", "The remaining notes are on the crystal's structure and ground state.", "Learned potentials relaxed some other structures of this formula and put them higher, and DFT didn't calculate them, so one may still be lower."]}, "run_times": {"this_property": ["Our DFT code, r²SCAN DFPT permittivity and Born charges with their ground state (12 atoms, 96 k-points, further k-points of its own for the field's response): 19 s on 16 vCPUs (AMD EPYC).", "Our DFT code, RPA@r²SCAN dielectric matrix at one q-point with its ground state (12 atoms, 4 k-points, 723 empty bands, 150 eV screening cutoff): 21 s on 16 vCPUs (Intel Xeon).", "Our DFT code, DD-RSH-CAM single point (12 atoms, 75 k-points): 47 s on 16 vCPUs (AMD EPYC).", "Our DFT code, DD-RSH-CAM's screened stand-in single point with band energies (12 atoms, 75 k-points, bands at 1 k-point): 51 s on 16 vCPUs (AMD EPYC).", "Our DFT code, r²SCAN single point (12 atoms, 72 k-points): 8 s on 4 vCPUs (AMD EPYC).", "Our DFT code, HSE06 single point with band energies (12 atoms, 75 k-points, bands at 1 k-point): 37 s on 16 vCPUs (AMD EPYC).", "Our DFT code, r²SCAN single point with band energies (12 atoms, 135 k-points, bands at 4 k-points): 12 s on 4 vCPUs (AMD EPYC).", "Our DFT code, r²SCAN DFPT Γ-point phonons, permittivity and Born charges with their ground state (12 atoms, 96 k-points, further k-points of its own for the field's response): 38 s on 16 vCPUs (AMD EPYC).", "pydefect, finite-size charge corrections, 11 runs: 2 to 3 s each on 4 vCPUs, summing to 25 s.", "Its runs, timed or not, include those on the perfect crystal, and the semilocal search for the defect's structures."]}}